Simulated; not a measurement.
{"formula": "SrV4O10", "space_group": "Cm", "property": "refractive index and optical absorption", "method": {"name": "r²SCAN+U by independent particles, moved to HSE06's gap, without excitons, local fields, phonons or spin–orbit coupling", "program": "dft", "known_error": "We have no test on magnets, and in our tests on 54 other crystals with direct gaps over 1.2 eV, it missed the refractive index measured below the gap by 3% on average."}, "notes": ["HSE06 can hold up moments and open a false gap in a compound that is really a metal, as many with one d electron or a mixed valence are.", "The onsets share the error of HSE06's gap. In our tests on seven magnetic oxides of Ti or V, HSE06's gap was 0.9 to 2.2 eV wider than the measured one.", "Coordinates of k are in the reciprocal axes of the conventional cell.", "The remaining notes are on the crystal's structure and ground state.", "r²SCAN+U can choose the wrong magnetic order, or give one to a crystal that really has none.", "A U can give moments to a compound with one d electron that really has none, as it does the metal SrVO₃, and VO₂, whose ions really pair."], "caution": "Some of these results are doubtful; see the notes after them.", "values": {"refractive_index_at_long_wavelengths": 2.42, "electronic_permittivity": 5.92, "refractive_index_at_589_nm": 2.64, "refractive_index_at_589_nm_by_polarisation": {"along b": 2.26, "nearly perpendicular to the ab plane": 2.31, "at 7° from a": 3.32}, "birefringence_at_long_wavelengths": 0.612, "birefringence_at_589_nm": 1.063, "abbe_number": null, "onset_of_direct_absorption_at_1_per_μm_eV": 1.69, "onset_above_band_gap_eV": 0.17, "onset_of_direct_absorption_at_10_per_μm_eV": 1.89, "direct_absorption_at_589_nm_per_μm": 16, "efficiency_of_an_ideal_solar_cell_0.5_μm_thick_by_direct_absorption_percent": 25.2}, "structure": {"cell": {"a": 11.649, "b": 3.704, "c": 8.92, "beta": 91.67}, "sites": [["Sr", "2a", 0, 0, 0], ["V", "2a", 0.1714, 0, 0.3622], ["V", "2a", 0.3431, 0, 0.6866], ["V", "2a", 0.469, 0, 0.3654], ["V", "2a", 0.6398, 0, 0.6846], ["O", "2a", 0.0046, 0, 0.393], ["O", "2a", 0.1725, 0, 0.6438], ["O", "2a", 0.174, 0, 0.182], ["O", "2a", 0.3207, 0, 0.4213], ["O", "2a", 0.3701, 0, 0.8678], ["O", "2a", 0.46, 0, 0.1795], ["O", "2a", 0.4824, 0, 0.6198], ["O", "2a", 0.6148, 0, 0.8653], ["O", "2a", 0.6404, 0, 0.4143], ["O", "2a", 0.8072, 0, 0.6662]], "relaxed_in": "r²SCAN+U (U = 1 eV on V)", "starting_structure": "a calculated one from the Materials Project"}, "ground_state": {"method": "r²SCAN+U", "program": "dft", "energy_above_hull_meV_per_atom": 19, "magnetic_order": "ferromagnetic", "kind_of_order_is_decided_in_this_method": false}, "notes_on_the_results": {"notes": ["Every transition is moved up by 0.92 eV, which makes the least direct gap 1.69 eV, as in HSE06. The band gap in HSE06 is 1.52 eV, and without phonons nothing is absorbed between the two.", "The transition across r²SCAN+U's least direct gap, at the zone-boundary point k = (0.5, 0.5, −0.5), is weak: its Kane energy 2|p|²/m is 0.04 eV, as a mean over polarisations. No transition at that point up to 3.0 eV higher has a mean Kane energy of 1 eV.", "Some polarisation reaches 1 per μm at 1.69 eV, and at 3.21 eV all of them do, a spread of 1.52 eV. The first polarisation lies nearly perpendicular to the bc plane and the last at 5° from c, 89° apart.", "Up to 9 eV, the mean ε₂, smoothed, has peaks of 5.7 at 2.0 eV, 5.6 at 5.5 eV and 6.4 at 7.7 eV.", "Light of 589 nm lies above the direct gap, so the index there is the real part of a complex one, which we haven't tested and which can change fast with the wavelength. The mean index doesn't rise from 656 nm to 486, where it is 3.31 and 2.10, so it has no Abbe number.", "The mean indices, the absorption, its onsets and the efficiency are from n and k averaged over the three principal polarisations, whose permittivities are the eigenvalues of the complex tensor. The electronic permittivity is the mean of those eigenvalues in the static limit, and so needn't be the mean index squared. At 589 nm the three polarisations have indices of 2.26, 2.31 and 3.34, and coefficients 4πk/λ of 2.0, 0.74 and 46 per μm. The onsets that are given for single polarisations are for linear ones, which needn't be these. Where the polarisations differ much, a real film or powder can be far from their mean, depending on its grains' size and orientation.", "Sunlight (AM1.5G) offers 28.4 mA/cm² above the band gap of 1.52 eV, of which a film 500 nm thick on a mirror, with no reflection at its front, absorbs 22.6 by direct transitions. With only the radiative loss of a perfect absorber with that gap, a film's efficiency would be 25.2%. That is as uncertain as the absorption near the edge.", "The shift exceeds the gap that it corrects, so the strength of the absorption near the edge is uncertain. Where that absorption is strong, the index is uncertain too, even at long wavelengths. In a magnet one shift for all transitions is crude, and those within an ion's own shell, which colour many such crystals, are missing.", "The remaining notes are on the crystal's structure and ground state.", "The crystal lies 19 meV per atom above another structure of this formula, one from the Materials Project in space group P-1.", "The magnetic order is undecided, since the lowest states are too close to rank with confidence."]}, "run_times": {"this_property": ["HSE06 single point with band energies (15 atoms, 48 k-points, bands at 2 k-points, spin-polarised): 66 s on 16 vCPUs (AMD EPYC).", "r²SCAN+U single point with independent-particle optics, 2 runs (15 atoms, 288 k-points, spin-polarised): 51 s (1 k-point for the optics, 45 empty bands) and 13 min (68 empty bands) on 16 vCPUs (AMD EPYC).", "Together these used 3.9 vCPU-hours."]}}